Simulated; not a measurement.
{"formula": "BaLa5Ag6", "space_group": "Cmmm", "property": "relaxed structure and formation energy", "method": {"name": "r²SCAN", "program": "dft", "known_error": "On alloys and other crystals with few anions or none in our tests, it missed measured formation enthalpies by 0.05 eV per atom and volumes by 1.5% on average. Its competing phases and elements may have used any of our builds. Put on one zero, their energies agreed within 0.13 meV per atom in nine of ten, but about one magnetic run in fifty ended in another state."}, "notes": ["A learned potential took the relaxation's first steps, and DFT finished it. No distortion of lower symmetry was looked for, except any that an order of spins or orbitals brings, so the crystal may be unstable against one.", "The hull is built from a list of measured and predicted phases of these elements, in the same method. Most of those were relaxed by a learned potential and then loosely by DFT, which in a few left the potential's cell as it was.", "In our tests the cohesive energies of 22 transition metals missed by 0.4 eV per atom on average, and a compound carries its elements' errors in proportion.", "The states at the Fermi level are averaged over about 0.1 eV.", "A label such as La1 counts that element's sites, in the structure's order.", "The formation energy is relative to bcc Ba, double hcp La and fcc Ag.", "Our list of phases has no other structure of this formula, so none was compared."], "structure": {"cell": {"a": 5.429, "b": 16.407, "c": 7.714}, "sites": [["Ba", "2a", 0, 0, 0], ["La", "2d", 0, 0, 0.5], ["La", "4i", 0, 0.3353, 0], ["La", "4j", 0, 0.3344, 0.5], ["Ag", "4l", 0, 0.5, 0.2734], ["Ag", "8n", 0, 0.1752, 0.2559]], "relaxed_in": "r²SCAN", "before_relaxation": {"source": "a guess, made by putting other elements into a known structure and scaling its cell", "space_group": "Cmmm", "cell": {"a": 5.486, "b": 16.462, "c": 7.679}, "sites": [["Ba", "2a", 0, 0, 0], ["La", "2d", 0, 0, 0.5], ["La", "4i", 0, 0.3353, 0], ["La", "4j", 0, 0.3338, 0.5], ["Ag", "4l", 0, 0.5, 0.261], ["Ag", "8n", 0, 0.1709, 0.2528]]}}, "values": {"formation_energy_eV_per_atom": -0.238, "energy_above_hull_meV_per_atom": 30, "cohesive_energy_eV_per_atom": 3.48, "band_gap_eV": 0.0, "states_at_fermi_level_per_eV_per_atom": 0.78, "unenhanced_sommerfeld_coefficient_mJ_per_K2_per_mol_of_atoms": 1.85, "density_g_per_cm3": 7.15, "volume_Å3_per_atom": 28.63, "magnetic_order": "none", "dimensions_of_bonding": 3, "is_polar": false, "nearest_neighbours_Å": {"La–Ag": 3.22, "Ba–Ag": 3.44}, "neighbours": {"Ba": "8 Ag (4 at 3.44 and 4 at 3.49 Å) and 6 La (4 at 3.83 and 2 at 3.86 Å)", "La1": "8 Ag (4 at 3.23 and 4 at 3.44 Å), 4 La at 3.84 Å and 2 Ba at 3.86 Å", "La2": "8 Ag (2 at 3.29, 4 at 3.36 and 2 at 3.43 Å), 2 Ba at 3.83 Å and 4 La (2 at 3.86 and 2 at 3.90 Å)", "La3": "8 Ag (2 at 3.22, 2 at 3.23 and 4 at 3.31 Å) and 6 La (2 at 3.84, 2 at 3.86 and 2 at 3.88 Å)", "Ag1": "6 La (4 at 3.23 and 2 at 3.43 Å), 2 Ba at 3.44 Å and 1 Ag at 3.50 Å", "Ag2": "7 La at 3.22 to 3.44 Å, 1 Ba at 3.49 Å and 3 Ag (2 at 3.66 and 1 at 3.77 Å)"}, "lowest_mixture_of_other_formulas": [{"formula": "LaAg", "space_group": "Pnma", "share_of_atoms": 0.833, "formation_energy_eV_per_atom": -0.268, "structure_is_by_analogy": true}, {"formula": "BaAg", "space_group": "Pnma", "share_of_atoms": 0.167, "formation_energy_eV_per_atom": -0.267, "structure_is_from": "the Materials Project"}], "energy_above_that_mixture_meV_per_atom": 30}, "notes_on_the_results": {"notes": ["No lower state came from starting with parallel or opposed spins."]}, "run_times": {"relaxation_and_ground_state": ["The learned potential PET-MAD, first guess at the structure, which DFT may not use (12 atoms): 15 s on 4 vCPUs (AMD EPYC).", "r²SCAN single point, 2 runs (12 atoms): 29 s (120 k-points, light settings) and 32 s (24 k-points, spin-polarised) on 4 vCPUs (Intel Xeon).", "r²SCAN single point, 9 runs (12 atoms): from 11 s to 28 s (both of those: 120 k-points, spin-polarised, light settings) on 16 vCPUs (Intel Xeon), summing to 3.2 min.", "r²SCAN relaxation (12 atoms, 144 k-points, 4 steps): 30 s on 16 vCPUs (Intel Xeon).", "r²SCAN single point with band energies (12 atoms, 144 k-points, bands at 116 k-points): 24 s on 16 vCPUs (Intel Xeon).", "Together these used 71 vCPU-minutes."]}}